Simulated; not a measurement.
{"series": "A free film of a compound in the phase tetragonal (P4₂/nmc) with (101) faces, 6 layers of cations thick, at its crystal's own lattice, bare, doped with 1 × (1 Zn for the host's cation and 1 O vacancy) in the cell", "what_changes": "the compound", "about": "These values are gathered from the members' own records, and the series may have further members that aren't given here. A pair of members is compared in the methods that have both. The methods disagree on it if two put it in opposite orders, each by more than any stated margin, and it's otherwise too close to tell if one is within that margin. Signs are counted likewise. A percentage is null where the mean size is within the margin. Agreement between methods doesn't show that they're right.", "quantities": [{"quantity": "the segregation energy from the middle to the top layer, in eV for each atom of the first-named dopant", "methods_and_checks": ["Single points, in VASP unless another code is named, on r²SCAN+rVV10 structures that the learned potential PET-MAD searched, at 0 K with static nuclei. One-shot HSE06 is HSE06's energy and levels on r²SCAN+rVV10's orbitals, without self-consistency. Each member is in the lowest form that was found to keep its phase and its dopants' depth, and their sites in those needn't be alike. r²SCAN+rVV10's segregation energies, against 4 estimated from annealed surfaces (Y in ZrO2 and Al2O3, Ca in MgO and Mg in Al2O3): 143% off on average (our mark is 50%), and 3 are too large in size; 4 of 4 have the right sign. This missed our marks. Their trends across dopants, and the solution energies, are unchecked. A search with twice the effort, from another seed, found a lower form, by over 0.05 eV a cell, in 3 of 35 of the dopants' depths that keep their phase. The largest gain was 1.05 eV a cell, or 70% of their mean solution energy."], "members": [{"member": "ZrO2", "note": "Its record lists doubts. With the dopants in the middle, the bonds of a face's layer change by 0.38 Å, though the film passes our mark, so the values that count from it include that rearrangement.", "r²SCAN+rVV10": -1.338, "r²SCAN": -1.301, "PBEsol": -1.291, "LDA": -1.398, "one-shot HSE06": -1.324}, {"member": "Hf0.5Zr0.5O2", "note": "Its record lists doubts. With the dopants in the middle, the bonds of a face's layer change by 0.37 Å, though the film passes our mark, so the values that count from it include that rearrangement.", "r²SCAN+rVV10": -1.041, "r²SCAN": -0.993, "PBEsol": -0.965, "LDA": -1.057, "one-shot HSE06": -1.065}], "agreement": {"margin": 0.03, "all methods": {"on_each_member's_sign": {"agree": 2, "disagree": 0}, "on_each_pair's_order": {"agree": 1, "disagree": 0}}, "r²SCAN against r²SCAN+rVV10": {"on_each_member's_sign": {"agree": 2, "disagree": 0}, "on_each_pair's_order": {"agree": 1, "disagree": 0}, "mean_difference": 0.0425, "mean_absolute_difference_as_percent_of_the_mean_size": 3.6, "mean_absolute_difference_in_changes_between_members_as_percent_of_their_mean_size": 3.7}, "PBEsol against r²SCAN+rVV10": {"on_each_member's_sign": {"agree": 2, "disagree": 0}, "on_each_pair's_order": {"agree": 1, "disagree": 0}, "mean_difference": 0.0615, "mean_absolute_difference_as_percent_of_the_mean_size": 5.2, "mean_absolute_difference_in_changes_between_members_as_percent_of_their_mean_size": 9.8}, "LDA against r²SCAN+rVV10": {"on_each_member's_sign": {"agree": 2, "disagree": 0}, "on_each_pair's_order": {"agree": 1, "disagree": 0}, "mean_difference": -0.038, "mean_absolute_difference_as_percent_of_the_mean_size": 3.2, "mean_absolute_difference_in_changes_between_members_as_percent_of_their_mean_size": 14.8}, "one-shot HSE06 against r²SCAN+rVV10": {"on_each_member's_sign": {"agree": 2, "disagree": 0}, "on_each_pair's_order": {"agree": 1, "disagree": 0}, "mean_difference": -0.005, "mean_absolute_difference_as_percent_of_the_mean_size": 1.6, "mean_absolute_difference_in_changes_between_members_as_percent_of_their_mean_size": 12.8}}}, {"quantity": "the segregation energy from the middle to the second layer, in eV for each atom of the first-named dopant", "methods_and_checks": ["Single points, in VASP unless another code is named, on r²SCAN+rVV10 structures that the learned potential PET-MAD searched, at 0 K with static nuclei. One-shot HSE06 is HSE06's energy and levels on r²SCAN+rVV10's orbitals, without self-consistency. Each member is in the lowest form that was found to keep its phase and its dopants' depth, and their sites in those needn't be alike. r²SCAN+rVV10's segregation energies, against 4 estimated from annealed surfaces (Y in ZrO2 and Al2O3, Ca in MgO and Mg in Al2O3): 143% off on average (our mark is 50%), and 3 are too large in size; 4 of 4 have the right sign. This missed our marks. Their trends across dopants, and the solution energies, are unchecked. A search with twice the effort, from another seed, found a lower form, by over 0.05 eV a cell, in 3 of 35 of the dopants' depths that keep their phase. The largest gain was 1.05 eV a cell, or 70% of their mean solution energy."], "members": [{"member": "ZrO2", "note": "Its record lists doubts. With the dopants in the middle, the bonds of a face's layer change by 0.38 Å, though the film passes our mark, so the values that count from it include that rearrangement.", "r²SCAN+rVV10": -1.097, "r²SCAN": -1.078, "PBEsol": -1.047, "LDA": -1.115, "one-shot HSE06": -1.107}, {"member": "Hf0.5Zr0.5O2", "note": "Its record lists doubts. With the dopants in the middle, the bonds of a face's layer change by 0.37 Å, though the film passes our mark, so the values that count from it include that rearrangement.", "r²SCAN+rVV10": -1.001, "r²SCAN": -0.985, "PBEsol": -0.952, "LDA": -1.013, "one-shot HSE06": -1.002}], "agreement": {"margin": 0.03, "all methods": {"on_each_member's_sign": {"agree": 2, "disagree": 0}, "on_each_pair's_order": {"agree": 1, "disagree": 0}}, "r²SCAN against r²SCAN+rVV10": {"on_each_member's_sign": {"agree": 2, "disagree": 0}, "on_each_pair's_order": {"agree": 1, "disagree": 0}, "mean_difference": 0.0175, "mean_absolute_difference_as_percent_of_the_mean_size": 1.7, "mean_absolute_difference_in_changes_between_members_as_percent_of_their_mean_size": 3.1}, "PBEsol against r²SCAN+rVV10": {"on_each_member's_sign": {"agree": 2, "disagree": 0}, "on_each_pair's_order": {"agree": 1, "disagree": 0}, "mean_difference": 0.0495, "mean_absolute_difference_as_percent_of_the_mean_size": 4.7, "mean_absolute_difference_in_changes_between_members_as_percent_of_their_mean_size": 1.0}, "LDA against r²SCAN+rVV10": {"on_each_member's_sign": {"agree": 2, "disagree": 0}, "on_each_pair's_order": {"agree": 1, "disagree": 0}, "mean_difference": -0.015, "mean_absolute_difference_as_percent_of_the_mean_size": 1.4, "mean_absolute_difference_in_changes_between_members_as_percent_of_their_mean_size": 6.2}, "one-shot HSE06 against r²SCAN+rVV10": {"on_each_member's_sign": {"agree": 2, "disagree": 0}, "on_each_pair's_order": {"agree": 1, "disagree": 0}, "mean_difference": -0.0055, "mean_absolute_difference_as_percent_of_the_mean_size": 0.5, "mean_absolute_difference_in_changes_between_members_as_percent_of_their_mean_size": 9.4}}}, {"quantity": "the segregation energy from the second to the top layer, in eV for each atom of the first-named dopant", "methods_and_checks": ["Single points, in VASP unless another code is named, on r²SCAN+rVV10 structures that the learned potential PET-MAD searched, at 0 K with static nuclei. One-shot HSE06 is HSE06's energy and levels on r²SCAN+rVV10's orbitals, without self-consistency. Each member is in the lowest form that was found to keep its phase and its dopants' depth, and their sites in those needn't be alike. r²SCAN+rVV10's segregation energies, against 4 estimated from annealed surfaces (Y in ZrO2 and Al2O3, Ca in MgO and Mg in Al2O3): 143% off on average (our mark is 50%), and 3 are too large in size; 4 of 4 have the right sign. This missed our marks. Their trends across dopants, and the solution energies, are unchecked. A search with twice the effort, from another seed, found a lower form, by over 0.05 eV a cell, in 3 of 35 of the dopants' depths that keep their phase. The largest gain was 1.05 eV a cell, or 70% of their mean solution energy."], "members": [{"member": "ZrO2", "note": "Its record lists doubts. With the dopants in the middle, the bonds of a face's layer change by 0.38 Å, though the film passes our mark, so the values that count from it include that rearrangement.", "r²SCAN+rVV10": -0.241, "r²SCAN": -0.223, "PBEsol": -0.244, "LDA": -0.283, "one-shot HSE06": -0.217}, {"member": "Hf0.5Zr0.5O2", "note": "Its record lists doubts. With the dopants in the middle, the bonds of a face's layer change by 0.37 Å, though the film passes our mark, so the values that count from it include that rearrangement.", "r²SCAN+rVV10": -0.041, "r²SCAN": -0.009, "PBEsol": -0.013, "LDA": -0.044, "one-shot HSE06": -0.063}], "agreement": {"margin": 0.03, "all methods": {"on_each_member's_sign": {"agree": 1, "disagree": 0, "too_close_to_tell": 1}, "on_each_pair's_order": {"agree": 1, "disagree": 0}}, "r²SCAN against r²SCAN+rVV10": {"on_each_member's_sign": {"agree": 1, "disagree": 0, "too_close_to_tell": 1}, "on_each_pair's_order": {"agree": 1, "disagree": 0}, "mean_difference": 0.025, "mean_absolute_difference_as_percent_of_the_mean_size": 17.7, "mean_absolute_difference_in_changes_between_members_as_percent_of_their_mean_size": 7.0}, "PBEsol against r²SCAN+rVV10": {"on_each_member's_sign": {"agree": 1, "disagree": 0, "too_close_to_tell": 1}, "on_each_pair's_order": {"agree": 1, "disagree": 0}, "mean_difference": 0.0125, "mean_absolute_difference_as_percent_of_the_mean_size": 11.0, "mean_absolute_difference_in_changes_between_members_as_percent_of_their_mean_size": 15.5}, "LDA against r²SCAN+rVV10": {"on_each_member's_sign": {"agree": 2, "disagree": 0}, "on_each_pair's_order": {"agree": 1, "disagree": 0}, "mean_difference": -0.0225, "mean_absolute_difference_as_percent_of_the_mean_size": 16.0, "mean_absolute_difference_in_changes_between_members_as_percent_of_their_mean_size": 19.5}, "one-shot HSE06 against r²SCAN+rVV10": {"on_each_member's_sign": {"agree": 2, "disagree": 0}, "on_each_pair's_order": {"agree": 1, "disagree": 0}, "mean_difference": 0.001, "mean_absolute_difference_as_percent_of_the_mean_size": 16.3, "mean_absolute_difference_in_changes_between_members_as_percent_of_their_mean_size": 23.0}}}, {"quantity": "the solution energy in the middle, against the dopants' and the host's own compounds, in eV for each atom of the first-named dopant", "methods_and_checks": ["Single points, in VASP unless another code is named, on r²SCAN+rVV10 structures that the learned potential PET-MAD searched, at 0 K with static nuclei. One-shot HSE06 is HSE06's energy and levels on r²SCAN+rVV10's orbitals, without self-consistency. Each member is in the lowest form that was found to keep its phase and its dopants' depth, and their sites in those needn't be alike. r²SCAN+rVV10's segregation energies, against 4 estimated from annealed surfaces (Y in ZrO2 and Al2O3, Ca in MgO and Mg in Al2O3): 143% off on average (our mark is 50%), and 3 are too large in size; 4 of 4 have the right sign. This missed our marks. Their trends across dopants, and the solution energies, are unchecked. A search with twice the effort, from another seed, found a lower form, by over 0.05 eV a cell, in 3 of 35 of the dopants' depths that keep their phase. The largest gain was 1.05 eV a cell, or 70% of their mean solution energy."], "members": [{"member": "ZrO2", "note": "Its record lists doubts. With the dopants in the middle, the bonds of a face's layer change by 0.38 Å, though the film passes our mark, so the values that count from it include that rearrangement.", "r²SCAN+rVV10": 1.778, "r²SCAN": 1.645, "PBEsol": 1.636, "LDA": 1.928, "one-shot HSE06": 1.544}, {"member": "Hf0.5Zr0.5O2", "note": "Its record lists doubts. With the dopants in the middle, the bonds of a face's layer change by 0.37 Å, though the film passes our mark, so the values that count from it include that rearrangement.", "r²SCAN+rVV10": 1.503, "r²SCAN": 1.373, "PBEsol": 1.414, "LDA": 1.663, "one-shot HSE06": 1.291}], "agreement": {"margin": 0.03, "all methods": {"on_each_member's_sign": {"agree": 2, "disagree": 0}, "on_each_pair's_order": {"agree": 1, "disagree": 0}}, "r²SCAN against r²SCAN+rVV10": {"on_each_member's_sign": {"agree": 2, "disagree": 0}, "on_each_pair's_order": {"agree": 1, "disagree": 0}, "mean_difference": -0.131, "mean_absolute_difference_as_percent_of_the_mean_size": 8.0, "mean_absolute_difference_in_changes_between_members_as_percent_of_their_mean_size": 1.1}, "PBEsol against r²SCAN+rVV10": {"on_each_member's_sign": {"agree": 2, "disagree": 0}, "on_each_pair's_order": {"agree": 1, "disagree": 0}, "mean_difference": -0.116, "mean_absolute_difference_as_percent_of_the_mean_size": 7.0, "mean_absolute_difference_in_changes_between_members_as_percent_of_their_mean_size": 19.3}, "LDA against r²SCAN+rVV10": {"on_each_member's_sign": {"agree": 2, "disagree": 0}, "on_each_pair's_order": {"agree": 1, "disagree": 0}, "mean_difference": 0.155, "mean_absolute_difference_as_percent_of_the_mean_size": 9.4, "mean_absolute_difference_in_changes_between_members_as_percent_of_their_mean_size": 3.6}, "one-shot HSE06 against r²SCAN+rVV10": {"on_each_member's_sign": {"agree": 2, "disagree": 0}, "on_each_pair's_order": {"agree": 1, "disagree": 0}, "mean_difference": -0.223, "mean_absolute_difference_as_percent_of_the_mean_size": 13.6, "mean_absolute_difference_in_changes_between_members_as_percent_of_their_mean_size": 8.0}}}, {"quantity": "the solution energy in the top layer, against the dopants' and the host's own compounds, in eV for each atom of the first-named dopant", "methods_and_checks": ["Single points, in VASP unless another code is named, on r²SCAN+rVV10 structures that the learned potential PET-MAD searched, at 0 K with static nuclei. One-shot HSE06 is HSE06's energy and levels on r²SCAN+rVV10's orbitals, without self-consistency. Each member is in the lowest form that was found to keep its phase and its dopants' depth, and their sites in those needn't be alike. r²SCAN+rVV10's segregation energies, against 4 estimated from annealed surfaces (Y in ZrO2 and Al2O3, Ca in MgO and Mg in Al2O3): 143% off on average (our mark is 50%), and 3 are too large in size; 4 of 4 have the right sign. This missed our marks. Their trends across dopants, and the solution energies, are unchecked. A search with twice the effort, from another seed, found a lower form, by over 0.05 eV a cell, in 3 of 35 of the dopants' depths that keep their phase. The largest gain was 1.05 eV a cell, or 70% of their mean solution energy."], "members": [{"member": "ZrO2", "note": "Its record lists doubts. With the dopants in the middle, the bonds of a face's layer change by 0.38 Å, though the film passes our mark, so the values that count from it include that rearrangement.", "r²SCAN+rVV10": 0.44, "r²SCAN": 0.344, "PBEsol": 0.344, "LDA": 0.529, "one-shot HSE06": 0.22}, {"member": "Hf0.5Zr0.5O2", "note": "Its record lists doubts. With the dopants in the middle, the bonds of a face's layer change by 0.37 Å, though the film passes our mark, so the values that count from it include that rearrangement.", "r²SCAN+rVV10": 0.461, "r²SCAN": 0.379, "PBEsol": 0.449, "LDA": 0.606, "one-shot HSE06": 0.226}], "agreement": {"margin": 0.03, "all methods": {"on_each_member's_sign": {"agree": 2, "disagree": 0}, "on_each_pair's_order": {"agree": 0, "disagree": 0, "too_close_to_tell": 1}}, "r²SCAN against r²SCAN+rVV10": {"on_each_member's_sign": {"agree": 2, "disagree": 0}, "on_each_pair's_order": {"agree": 0, "disagree": 0, "too_close_to_tell": 1}, "mean_difference": -0.089, "mean_absolute_difference_as_percent_of_the_mean_size": 19.8, "mean_absolute_difference_in_changes_between_members_as_percent_of_their_mean_size": null}, "PBEsol against r²SCAN+rVV10": {"on_each_member's_sign": {"agree": 2, "disagree": 0}, "on_each_pair's_order": {"agree": 0, "disagree": 0, "too_close_to_tell": 1}, "mean_difference": -0.054, "mean_absolute_difference_as_percent_of_the_mean_size": 12.0, "mean_absolute_difference_in_changes_between_members_as_percent_of_their_mean_size": null}, "LDA against r²SCAN+rVV10": {"on_each_member's_sign": {"agree": 2, "disagree": 0}, "on_each_pair's_order": {"agree": 0, "disagree": 0, "too_close_to_tell": 1}, "mean_difference": 0.117, "mean_absolute_difference_as_percent_of_the_mean_size": 26.0, "mean_absolute_difference_in_changes_between_members_as_percent_of_their_mean_size": null}, "one-shot HSE06 against r²SCAN+rVV10": {"on_each_member's_sign": {"agree": 2, "disagree": 0}, "on_each_pair's_order": {"agree": 0, "disagree": 0, "too_close_to_tell": 1}, "mean_difference": -0.228, "mean_absolute_difference_as_percent_of_the_mean_size": 50.5, "mean_absolute_difference_in_changes_between_members_as_percent_of_their_mean_size": null}}}, {"quantity": "the change in the top's vacuum level over the bottom's, with the dopants in the top layer, in eV", "methods_and_checks": ["Single points, in VASP unless another code is named, on r²SCAN+rVV10 structures that the learned potential PET-MAD searched, at 0 K with static nuclei. One-shot HSE06 is HSE06's energy and levels on r²SCAN+rVV10's orbitals, without self-consistency. Each member is in the lowest form that was found to keep its phase and its dopants' depth, and their sites in those needn't be alike. It hasn't been checked against measurements. A search with twice the effort, from another seed, found a lower form, by over 0.05 eV a cell, in 3 of 35 of the dopants' depths that keep their phase. The largest gain was 1.05 eV a cell, or 70% of their mean solution energy. A doped film often has several nearly tied forms, and which is lowest can change the vacuum's step by 1 eV, or as much as its whole size."], "members": [{"member": "ZrO2", "note": "Its record lists doubts. With the dopants in the middle, the bonds of a face's layer change by 0.38 Å, though the film passes our mark, so the values that count from it include that rearrangement.", "r²SCAN+rVV10": 0.0, "r²SCAN": 0.01, "PBEsol": -0.01, "LDA": 0.0}, {"member": "Hf0.5Zr0.5O2", "note": "Its record lists doubts. With the dopants in the middle, the bonds of a face's layer change by 0.37 Å, though the film passes our mark, so the values that count from it include that rearrangement.", "r²SCAN+rVV10": -0.06, "r²SCAN": -0.06, "PBEsol": -0.07, "LDA": -0.08}], "agreement": {"margin": 0.05, "all methods": {"on_each_member's_sign": {"agree": 1, "disagree": 0, "too_close_to_tell": 1}, "on_each_pair's_order": {"agree": 1, "disagree": 0}}, "r²SCAN against r²SCAN+rVV10": {"on_each_member's_sign": {"agree": 1, "disagree": 0, "too_close_to_tell": 1}, "on_each_pair's_order": {"agree": 1, "disagree": 0}, "mean_difference": 0.005, "mean_absolute_difference_as_percent_of_the_mean_size": null, "mean_absolute_difference_in_changes_between_members_as_percent_of_their_mean_size": 16.7}, "PBEsol against r²SCAN+rVV10": {"on_each_member's_sign": {"agree": 1, "disagree": 0, "too_close_to_tell": 1}, "on_each_pair's_order": {"agree": 1, "disagree": 0}, "mean_difference": -0.01, "mean_absolute_difference_as_percent_of_the_mean_size": null, "mean_absolute_difference_in_changes_between_members_as_percent_of_their_mean_size": 0.0}, "LDA against r²SCAN+rVV10": {"on_each_member's_sign": {"agree": 1, "disagree": 0, "too_close_to_tell": 1}, "on_each_pair's_order": {"agree": 1, "disagree": 0}, "mean_difference": -0.01, "mean_absolute_difference_as_percent_of_the_mean_size": null, "mean_absolute_difference_in_changes_between_members_as_percent_of_their_mean_size": 33.3}}}]}